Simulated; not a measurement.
{"formula": "CsRb2CdH5", "space_group": "I4/mcm", "property": "point defect", "of": {"defect": "Ba on Rb's site"}, "method": {"name": "HSE06 supercell at one k-point, with the atoms held where r²SCAN left them after a search in PBEsol, and corrected for its size", "program": "VASP 6.6.1, with our DFT code for the band gap and the permittivities, and pydefect 0.10.1 for the correction"}, "notes": ["Charges from +1 to −1 were calculated, in a supercell of 72 atoms whose images lie 11.4 Å apart. There, at one mean-value k-point, away from Γ, VASP relaxed twelve defect structures with PBEsol, and then, with r²SCAN, the best at each charge that the defect held. A relaxation stops, often at its first step in the second functional, once it is predicted to gain under 4 meV more in the first or 8 meV in the second, and that gain is counted. One that runs out of steps may have up to 50 meV left. The size correction (after Kumagai and Oba) uses a static permittivity of 7.4 to 8.1 by axis.", "Only the nearest neighbours are listed, so longer bonds may be left out.", "The remaining notes are on the crystal's structure and ground state.", "The gap in r²SCAN is typically 20 to 30% too narrow, by our tests."], "caution": "Some of these results are doubtful; see the notes after them.", "values": {"host_band_gap_eV": 3.79, "stable_charges": null, "transition_levels": [{"charges": "+1/0", "above_valence_band_eV": null, "below_conduction_band_eV": null}, {"charges": "0/-1", "above_valence_band_eV": null, "below_conduction_band_eV": null}]}, "structure": {"cell": {"a": 8.079, "c": 12.334}, "sites": [["Cs", "4a", 0, 0, 0.25], ["Rb", "8h", 0.1804, 0.6804, 0], ["Cd", "4b", 0, 0.5, 0.25], ["H", "4c", 0, 0, 0], ["H", "16l", 0.1269, 0.6269, 0.3413]], "relaxed_in": "r²SCAN", "starting_structure": "a calculated one from the Alexandria database"}, "ground_state": {"method": "r²SCAN", "program": "our DFT code", "energy_above_hull_meV_per_atom": 0, "magnetic_order": "none"}, "notes_on_the_results": {"notes": ["VASP then ran HSE06 on four of the defect's structures and on the perfect cell, with the atoms held. Those are the states that were stable in r²SCAN or might become so, and the hybrid hasn't tested any other charge. The valence-band top is the perfect cell's highest level, moved by r²SCAN's step from its k-point to the true top, and the gap of 3.8 eV is HSE06's by our DFT code.", "As the Fermi level rises through the gap, the defect's charge seems to go from +1 to 0, then −1. (+1/0) isn't settled: at a charge of 0, the study in r²SCAN, with self-interaction taken out, traps its electron, and the hybrid binds it less than that study does, and by under 0.6 eV if at all, on a structure from that study. Whatever that state's energy, the charges +1 and −1 cross 3.35 eV above the valence-band top and 0.43 eV below the conduction-band bottom, so the donor level is at least that deep. (0/−1) isn't settled: at a charge of 0, the study in r²SCAN, with self-interaction taken out, traps its electron, and the hybrid binds it less than that study does, and by under 0.6 eV if at all, on a structure from that study. The charge of −1 may not be stable at all, since the state at a charge of 0 may lie lower.", "Counting from the valence-band top, the study from r²SCAN's energies, in the same gap, has (+1/0) at 2.81 eV. That study's energy at a charge of 0 isn't plain r²SCAN's, whose self-interaction tends to spread a carrier. The trapped electron's energy is taken from its orbital, as calculated in the same structure without that carrier. Not all of that study's levels are settled.", "At a charge of +1, it has 8 H at 2.69 to 2.87 Å, where Rb had 8 H at 2.95 to 3.19 Å. At a charge of −1, it has 8 H at 2.43 to 3.20 Å, where Rb had 8 H at 2.95 to 3.19 Å, and lies 0.4 Å off the site, and one H atom has moved 2.2 Å off its site.", "With self-interaction taken out, the study in r²SCAN traps an electron 0.98 eV from the conduction-band bottom, at a charge of 0. Methods can differ by half an eV or more on such a carrier, even on one structure.", "At a charge of −1 the extra electrons spread widely from each of the search's usual starting structures that settled in PBEsol, whose conduction band lies too low. So four distorted starting structures were relaxed again at a k-point where that band lies 0.38 eV higher. The lowest structure that kept those electrons localised was relaxed in r²SCAN at the usual k-point, and kept them there too.", "These further numbers aren't settled. A state at a charge of 0 isn't counted, since a carrier is bound less than in r²SCAN with its self-interaction taken out. If it is counted, then by HSE06's own states, at +1, 0 and −1, (+1/0) lies 0.45 eV below the conduction-band bottom, and (0/−1) lies 0.41 eV below the conduction-band bottom.", "No starting structure put a second electron into the first one's distortion, so a state with two may lie lower than any here, which would deepen its level or add one.", "HSE06 often makes so wide a gap too narrow, by a few tenths of an eV or, in the widest, by over 2 eV, so levels may lie further from one edge or both than is given, and one just inside the true gap may be missed."], "on_the_method": {"known_error": "Twenty donors' levels were 0.13 eV from measured ones on average, but the eight deeper than 0.1 eV were 0.3 off and the worst 1.2."}}, "run_times": {"this_property": ["Our DFT code, r²SCAN single point (18 atoms, 3×3×3 k-mesh): 7 s on 4 vCPUs (Intel Xeon).", "Our DFT code, HSE06 single point with band energies (18 atoms, 16 k-points, bands at 1 k-point): 44 s on 16 vCPUs (Intel Xeon).", "Our DFT code, r²SCAN single point with band energies (18 atoms, 75 k-points, bands at 4 k-points): 11 s on 4 vCPUs (Intel Xeon).", "Our DFT code, r²SCAN DFPT Γ-point phonons, permittivity and Born charges with their ground state (18 atoms, 3×3×3 k-mesh, further k-points of its own for the field's response): 42 s on 16 vCPUs (Intel Xeon).", "pydefect, finite-size charge corrections, 20 runs: 1 to 5 s each on 4 vCPUs, summing to 45 s.", "Its runs, timed or not, include those on the perfect crystal, and the semilocal search for the defect's structures."]}}